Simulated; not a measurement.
{"formula": "ScNbB4", "space_group": "Immm", "property": "dilute substitutional solute", "of": {"solute": "Si"}, "method": {"name": "r²SCAN supercell, relaxed in a fixed cell and corrected for its strain", "program": "dft", "known_error": "In pure non-magnetic metals, plain r²SCAN missed 22 measured heats of solution by 0.13 eV on average and up to 0.5, 32 changes of volume by 0.6 Å³ and up to 3.8, with transition metals' the worst, and 18 bindings with a vacancy by 0.07 eV and up to 0.2, and all three heats at saturation were 0.3 to 0.7 eV too high; no compound was checked."}, "notes": ["One atom of Si took the place of one of B or Nb or Sc in a supercell of 96 atoms that repeats every 10.7 Å, and the atoms were relaxed in the fixed cell. Each of three unlike sites was calculated."], "caution": "Some of these results are doubtful; see the notes after them.", "values": {"replaces": "B", "heat_of_solution_from_its_element_eV": 1.35, "chemical_potential_of_the_replaced_atom_for_that_heat_from_its_element_eV": -1.15, "heat_of_solution_at_saturation_eV": 1.9, "change_of_volume_Å3_per_solute_atom": 9.1}, "structure": {"cell": {"a": 3.1, "b": 5.367, "c": 6.822}, "sites": [["Sc", "2a", 0, 0, 0], ["Nb", "2c", 0.5, 0.5, 0], ["B", "8l", 0, 0.3347, 0.2512]], "relaxed_in": "r²SCAN", "starting_structure": "a calculated one, made by putting other elements into a structure from the Materials Project or the Crystallography Open Database and relaxing it with the learned potential PET-OMat"}, "ground_state": {"method": "r²SCAN", "program": "dft", "energy_above_hull_meV_per_atom": 16, "magnetic_order": "none"}, "notes_on_the_results": {"notes": ["Its heat of solution on B is 1.35 eV, counted from Si (space group Fd-3m). That is for the growth of the host that favours the solute most, with a chemical potential, counted from the element at 0 K, of −1.15 eV for B, in equilibrium with solid Sc₂NbB₆ from Alexandria and solid NbB from the Materials Project. The heat would be 2.83 eV on Nb and 2.91 eV on Sc, in the growth that favours each. So those differences needn't be site preferences. The Si prefers the site of B to that of Nb by 3.78 eV where the host is grown poorest in B, the site of B to that of Nb by 0.34 eV where it is poorest in Nb, and the site of B to that of Sc by 0.42 eV where it is poorest in Sc. At saturation the heat on B is 1.90 eV, with chemical potentials, counted from the elements at 0 K, of 0.00 eV for Si and −0.60 eV for B, in equilibrium with elemental Si, solid NbSi₂ from the Materials Project and solid ScSi from the Materials Project. The higher the heat at saturation, the less dissolves.", "With the Si on B, relaxing moves the nearest atoms: 3 B by 0.15 Å outwards. The Si stays on the site, and as nearest neighbours has 3 B at 1.94 Å. By the cell's stress and the host's bulk modulus, each atom of Si would swell the crystal by 9.1 Å³, or 97% of a mean atom's volume. For the fixed cell's strain, 0.05 eV has been taken off its energy there. For a large misfit, larger cells changed the heats by up to 0.2 eV in our three tests, and may change them by more. This state has no moments, and no run started with one on the solute.", "On Nb the Si would change the volume by −2.3 Å³, and has 12 B at 2.45 to 2.49 Å. On Sc it would change the volume by −2.6 Å³, and has 12 B at 2.25 to 2.79 Å and 2 Nb at 2.78 Å.", "No site between the atoms was calculated. Each cell was relaxed again after the Si had been pushed 0.3 Å off its place, so that no symmetry could hold it. That lowered the cell's energy by 0.05 eV for the lone Si on Sc, and the results above are for that form. A lower form may still have been missed. Zero-point motion and the entropy of vibrations are left out.", "The remaining notes are on the crystal's structure and ground state.", "The crystal lies 16 meV per atom above another structure of this formula, one from our own calculations in space group P6/mmm."]}, "run_times": {"this_property": ["Choice of a supercell: 2 s on 16 vCPUs (AMD EPYC).", "r²SCAN single point, 11 runs: from 21 s (6 atoms, 3,072 k-points) to 10 min (96 atoms, 192 k-points) on 16 vCPUs (Intel Xeon), summing to 26 min.", "r²SCAN relaxation in a fixed cell, 10 runs (96 atoms, 3×3×3 k-mesh): from 22 s (5 steps) to 3.4 min (6 steps) on 16 vCPUs, summing to 14 min.", "Together these used 11 vCPU-hours.", "Its runs, timed or not, include those on the perfect crystal, but not any shared ones behind its elements' energies and its competing phases."]}}